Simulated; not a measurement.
{"formula": "MoSe2", "space_group": "P6_3/mmc", "property": "a dopant's or impurity's charge states, levels and formation energy", "of": {"defect": "P on Mo's site"}, "series": ["Guests on Mo's site in MoSe2 (P6_3/mmc)", "P on Mo's site in different crystals"], "results": {"r²SCAN+rVV10": {"method": {"name": "r²SCAN+rVV10 supercell at one k-point, searched from several starting structures in PBEsol, corrected for its size, and set against HSE06's band edges, with the energies of the states that are stable or nearly so from a larger supercell of 114 atoms at four k-points", "program": "VASP 6.6.1 for the supercells and the alignment of the band edges, and our DFT code for the host's permittivities, gap in HSE06 and competing phases, with our own scripts for the search, the relaxations and the size correction", "known_error": "As it's run here, 16 levels of single donors were 0.12 eV from measured ones on average, or 39% of their mean depth. It gave no value for 4 more, which may be the harder ones. The tests of the method as it's run here weren't blind: the calculation, and our rules for which values count, were refined after results on those cases had been seen, though nothing was fitted to them. With earlier builds and no larger supercell, a blind test missed our pass mark on 20 donors, whose depths were 0.15 eV from measured ones on average (75% of the mean depth). Formation energies were checked only for 8 interstitial 3d metals in Si, and were 0.43 eV (16%) from measured ones on average, and mostly too low.", "formation_energies": "They are VASP's, all lowered by 0.01 eV, which is our DFT code's difference from it on single points at a charge of −1, each with its own elements. That is because VASP's PAW files here are lighter."}, "values": {"host_band_gap_in_HSE06_eV": 1.39, "stable_charges": [0, -1], "further_charges_may_be_stable": true, "transition_levels": [{"charges": "0/-1", "above_valence_band_eV": 0.48, "below_conduction_band_eV": 0.92}], "formation_energy_with_fermi_level_at_valence_band_top_eV": {"+1": 2.61, "0": 2.49, "-1": 2.97}, "formation_energy_with_fermi_level_in_mid_gap_eV": 2.27, "growth_for_these_energies": {"favours_the_defect": "most", "chemical_potentials_from_elements_at_0_K_eV": {"P": -0.17, "Mo": -2.26}, "in_equilibrium_with": ["solid P₂Se₇ (structure by analogy)", "solid P₂Se₃ (structure by analogy)"]}, "unpaired_electrons": {"0": 1, "-1": 0}, "capture_of_a_carrier": {"check_of_the_relaxation_energy": {"method": "r²SCAN+rVV10 in VASP, on its own structures, corrected for each cell's size", "in_the_first_supercell_at_one_k_point_eV": 0.04, "in_114_atoms_with_four_k_points_eV": 0.06}, "charge_before": 0, "captures": "electron", "zero_phonon_line_eV": 0.92, "relaxation_energy_eV": 0.04, "mean_phonon_energy_meV": null, "huang_rhys_factor": null, "classical_barrier_to_nonradiative_capture_eV": null, "emission_peak_if_radiative_eV": 0.87, "emission_width_at_300_K_eV": 0.11}}, "bader_charges": {"method": "Bader's partition of r²SCAN+rVV10's density in our DFT code, on VASP's structures and spins, in units of e. They are usually much smaller than formal charges.", "by_the_cell's_charge": {"0": {"guest": 0.2, "atom_that_it_replaces": 1.07, "nearest_neighbours": [{"element": "Mo", "count": 2, "mean_charge": 1.09, "in_the_perfect_crystal": 1.07}, {"element": "Se", "count": 5, "mean_charge": -0.4, "in_the_perfect_crystal": -0.53}]}, "−1": {"guest": 0.21, "atom_that_it_replaces": 1.07, "nearest_neighbours": [{"element": "Mo", "count": 2, "mean_charge": 1.07, "in_the_perfect_crystal": 1.07}, {"element": "Se", "count": 5, "mean_charge": -0.43, "in_the_perfect_crystal": -0.53}]}, "−2": {"guest": 0.18, "atom_that_it_replaces": 1.07, "nearest_neighbours": [{"element": "Mo", "count": 2, "mean_charge": 1.07, "in_the_perfect_crystal": 1.07}, {"element": "Se", "count": 4, "mean_charge": -0.49, "in_the_perfect_crystal": -0.53}]}}}, "second_code": {"method": "Our DFT code repeated the stable states in r²SCAN+rVV10 as single points on VASP's structures and spins, with its own PAW files and its own energies of the elements. It then searched each for a lower electronic state, with the spin free and the atoms held. The structures, the band edges, any change in a larger supercell and any hydrogen-like estimate are taken from the first calculation, so those aren't checked.", "levels_above_valence_band": {"(0/−1)": {"VASP_eV": 0.48, "dft_eV": 0.49, "difference_as_percent_of_the_gap": 0.6}}, "formation_energy_from_the_elements_in_mid_gap": {"VASP_eV": 4.37, "dft_eV": 4.37, "difference_as_percent": -0.1}, "search_by_charge": {"0": "It found no state more than 0.05 eV lower.", "−1": "It found no state more than 0.05 eV lower.", "−2": "It found no state more than 0.05 eV lower."}}, "g0w0": {"method": "Our DFT code ran G₀W₀ from r²SCAN, without spin–orbit coupling, on the host's own cell, with a k-mesh of 5×5×2, and on the defect's closed shells, with the supercell's 54 sites and one k-point. A closed shell's quasiparticle gives the level with the atoms held, and our own code corrects that for the cell's size, taking its charge as a point. It also adds the change that treating the layers as dielectric slabs makes to r²SCAN+rVV10's level in that cell. VASP's energy of the relaxation that follows is added where an electron leaves, and subtracted where one arrives. A level that takes several electrons at once is the mean of its steps. These levels weren't converged in the cell's size or checked against measurements, and a d or f level can depend strongly on the functional from which G₀W₀ starts.", "host's_gap_eV": 1.3, "levels": {"(0/−1)": {"r²SCAN+rVV10's_level_as_percent_of_HSE06's_gap": 34, "G₀W₀'s_level_above_its_valence_band_eV": 0.46, "as_percent_of_its_gap": 35, "steps": [{"from_charge": -1, "to_charge": 0, "G₀W₀'s_level_with_the_atoms_held_eV": 0.49, "r²SCAN+rVV10's_relaxation_energy_eV": 0.04, "change_in_a_larger_supercell_eV": -0.07}]}}}}, "HSE06": {"method": {"name": "HSE06 supercell at one k-point, with the atoms relaxed from where r²SCAN+rVV10 left them after a search in PBEsol, and corrected for its size, with r²SCAN+rVV10's changes of energy in a larger supercell of 114 atoms at four k-points", "program": "Our DFT code, after the semilocal runs in VASP 6.6.1, with our own scripts for the search, the relaxations and the size correction", "known_error": "As it's run here, 19 levels of single donors were 0.10 eV from measured ones on average, or 32% of their mean depth. It gave no value for 1 more, which may be the harder ones. The tests of the method as it's run here weren't blind: the calculation, and our rules for which values count, were refined after results on those cases had been seen, though nothing was fitted to them. With an earlier build of VASP, no larger supercell and the atoms held, a blind test missed our pass mark on 20 donors, whose depths were 0.13 eV from measured ones on average (59% of the mean depth)."}, "values": {"host_band_gap_eV": 1.41, "stable_charges": [1, 0, -1], "further_charges_may_be_stable": true, "transition_levels": [{"charges": "+1/0", "above_valence_band_eV": 0.08, "below_conduction_band_eV": 1.33}, {"charges": "0/-1", "above_valence_band_eV": 0.39, "below_conduction_band_eV": 1.03}], "capture_of_a_carrier": {"check_of_the_relaxation_energy": {"method": "r²SCAN+rVV10 in VASP, on its own structures, corrected for each cell's size", "in_the_first_supercell_at_one_k_point_eV": 0.04, "in_114_atoms_with_four_k_points_eV": 0.06}, "charge_before": 0, "captures": "electron", "zero_phonon_line_eV": 1.03, "relaxation_energy_eV": 0.05, "mean_phonon_energy_meV": null, "huang_rhys_factor": null, "classical_barrier_to_nonradiative_capture_eV": null, "emission_peak_if_radiative_eV": 0.97, "emission_width_at_300_K_eV": 0.12}}}, "DD-RSH-CAM": {"method": {"name": "DD-RSH-CAM supercell at one k-point, with the atoms relaxed from where r²SCAN+rVV10 left them after a search in PBEsol, and corrected for its size, with r²SCAN+rVV10's changes of energy in a larger supercell of 114 atoms at four k-points", "program": "Our DFT code, after the semilocal runs in VASP 6.6.1, with our own scripts for the search, the relaxations and the size correction", "known_error": "As it's run here, 20 levels of single donors were 0.15 eV from measured ones on average, or 50% of their mean depth, and mostly too deep. The tests of the method as it's run here weren't blind: the calculation, and our rules for which values count, were refined after results on those cases had been seen, though nothing was fitted to them. With an earlier build of VASP, no larger supercell and the atoms held, a blind test missed our pass mark on 17 donors, whose depths were 0.19 eV from measured ones on average (79% of the mean depth)."}, "values": {"host_band_gap_eV": 1.38, "stable_charges": [1, 0, -1], "further_charges_may_be_stable": true, "transition_levels": [{"charges": "+1/0", "above_valence_band_eV": 0.09, "below_conduction_band_eV": 1.29}, {"charges": "0/-1", "above_valence_band_eV": 0.41, "below_conduction_band_eV": 0.97}], "capture_of_a_carrier": {"check_of_the_relaxation_energy": {"method": "r²SCAN+rVV10 in VASP, on its own structures, corrected for each cell's size", "in_the_first_supercell_at_one_k_point_eV": 0.04, "in_114_atoms_with_four_k_points_eV": 0.06}, "charge_before": 0, "captures": "electron", "zero_phonon_line_eV": 0.97, "relaxation_energy_eV": 0.05, "mean_phonon_energy_meV": null, "huang_rhys_factor": null, "classical_barrier_to_nonradiative_capture_eV": null, "emission_peak_if_radiative_eV": 0.92, "emission_width_at_300_K_eV": 0.12}}}}, "agreement": "The functionals r²SCAN+rVV10, HSE06 and DD-RSH-CAM agree that this defect can turn negative (an acceptor level), but not on whether it can also turn positive (a donor level): in r²SCAN+rVV10 it is stable at a charge of 0 and −1; in HSE06 and DD-RSH-CAM at +1, 0 and −1. A level counts here however deep it is, and needn't dope the crystal. Further charges may be stable in each. Of the levels that can be compared, (0/−1) differs most: r²SCAN+rVV10, HSE06 and DD-RSH-CAM put it 35%, 28% and 30% of the way up their gaps, and differ by 7% of the gap. These results aren't independent: the hybrids start from r²SCAN+rVV10's structures and spins, or from each other's, and try no other charge, and r²SCAN+rVV10 takes HSE06's band edges.", "formation_energy_from_the_elements_in_mid_gap": {"about": "The guest comes from its element at 0 K, and any atom that it replaces returns to its own, so no compound limits their chemical potentials. The Fermi level is in the middle of HSE06's gap, and each method has its own lowest charge there. The elements have r²SCAN's structures and magnetic orders in each method, but for weak moments and moves worth under 0.05 eV, and any change that r²SCAN found in a larger supercell is added in each. Unless it's noted otherwise, the r²SCAN and rev-vdW-DF2 values are VASP's, shifted by our DFT code's difference from it on single points in r²SCAN. The HSE06 value comes from the same code and supercells as its levels, with no dispersion forces. The rev-vdW-DF2 value comes from single points in VASP on r²SCAN's structures and spins, at each charge within 0.5 eV of the lowest in r²SCAN. HSE06's and rev-vdW-DF2's formation energies haven't been checked against measurements. HSE06's value rests on elemental Mo, and a hybrid is poorly suited to a metal with partly filled d bands.", "r²SCAN+rVV10": {"program": "VASP, shifted towards our DFT code", "charge": -1, "energy_eV": 4.37}, "HSE06": {"program": "our DFT code", "charge": -1, "energy_eV": 4.42, "by_charge_with_fermi_level_at_valence_band_top_eV": {"+1": 4.65, "0": 4.73, "−1": 5.12}}, "rev-vdW-DF2": {"program": "VASP, shifted towards our DFT code", "charge": -1, "energy_eV": 4.03}, "agreement": {"on_the_sign": "they agree", "spread_eV": 0.39, "spread_as_percent_of_the_mean_size": 9}}, "explaining_quantities": {"about": "These are for the first supercell, and the charges that came out stable, except those whose energy is only an estimate. Each functional relaxes from the last one's structure, and stops once it's predicted to gain under 8 meV more (16 in r²SCAN, after its first step), so distances may be a few hundredths of an Å off its own minimum, or still the last one's. One k-point can split bonds that should be equal, by as much as 6% for a soft centre in a narrow gap, and so a splitting of that size doesn't show a real distortion. A guest's move off its site may be false too. Orbitals are Kohn–Sham ones at the supercell's one k-point, which misses the band edges, and count from that functional's own valence-band top with no correction for the cell's charge, so they aren't transition levels. The nearest atoms needn't all be bonded.", "host_band_edges_on_r²SCAN+rVV10's_structure_with_the_mean_potentials_aligned": {"r²SCAN+rVV10": {"valence_band_top_eV": 0.0, "conduction_band_bottom_eV": 0.98}, "HSE06": {"valence_band_top_eV": -0.24, "conduction_band_bottom_eV": 1.15}}, "host_static_permittivity_in_r²SCAN_principal_values": [6.8, 16.4, 16.4], "r²SCAN+rVV10": {"moments_and_shares": "within VASP's atomic spheres", "nearest_atoms_of_the_replaced_atom_Å": {"Se": [2.52, 2.52, 2.53, 2.53, 2.53, 2.53]}, "by_charge": {"0": {"no_atom_moved_in_this_functional": true, "nearest_atoms_Å": {"Se": [2.38, 2.38, 2.42, 2.42, 2.64], "Mo": [2.71, 2.72]}, "guest_off_its_site_Å": 0.8, "largest_move_of_a_host_atom_Å": 0.48, "the_cell's_moment_μB": 1, "moment_on_the_guest_μB": 0.01, "highest_filled_orbital": {"eV": -0.01, "percent_on_the_guest": 1}, "lowest_empty_orbital": {"eV": 0.26, "percent_on_the_guest": 2}}, "-1": {"nearest_atoms_Å": {"Se": [2.37, 2.38, 2.4, 2.41, 2.63], "Mo": [2.71, 2.73]}, "guest_off_its_site_Å": 0.78, "largest_move_of_a_host_atom_Å": 0.5, "the_cell's_moment_μB": 0, "highest_filled_orbital": {"eV": 0.34, "percent_on_the_guest": 2}, "lowest_empty_orbital": {"eV": 1.2, "percent_on_the_guest": 6}}, "-2": {"is_settled": false, "no_atom_moved_in_this_functional": true, "nearest_atoms_Å": {"Se": [2.43, 2.43, 2.44, 2.44], "Mo": [2.74, 2.76]}, "guest_off_its_site_Å": 0.72, "largest_move_of_a_host_atom_Å": 0.11, "the_cell's_moment_μB": 1, "moment_on_the_guest_μB": 0.04, "highest_filled_orbital": {"eV": 0.98, "percent_on_the_guest": 6}, "lowest_empty_orbital": {"eV": 1.22, "percent_on_the_guest": 3}}}}, "HSE06": {"moments_and_shares": "Hirshfeld's and Voronoi's, in our DFT code", "nearest_atoms_of_the_replaced_atom_Å": {"Se": [2.51, 2.51, 2.51, 2.51, 2.52, 2.52]}, "by_charge": {"+1": {"nearest_atoms_Å": {"Se": [2.36, 2.36, 2.39, 2.39, 2.67], "Mo": [2.69, 2.69]}, "guest_off_its_site_Å": 0.81, "largest_move_of_a_host_atom_Å": 0.53, "the_cell's_moment_μB": 2, "moment_on_the_guest_μB": 0.01, "highest_filled_orbital": {"eV": -0.34, "percent_on_the_guest": 0}, "lowest_empty_orbital": {"eV": 0.27, "percent_on_the_guest": 2}}, "0": {"nearest_atoms_Å": {"Se": [2.35, 2.36, 2.39, 2.39, 2.64], "Mo": [2.71, 2.72]}, "guest_off_its_site_Å": 0.8, "largest_move_of_a_host_atom_Å": 0.48, "the_cell's_moment_μB": 1, "moment_on_the_guest_μB": 0.01, "highest_filled_orbital": {"eV": -0.03, "percent_on_the_guest": 1}, "lowest_empty_orbital": {"eV": 0.62, "percent_on_the_guest": 3}}, "-1": {"nearest_atoms_Å": {"Se": [2.36, 2.36, 2.37, 2.38, 2.62], "Mo": [2.71, 2.72]}, "guest_off_its_site_Å": 0.78, "largest_move_of_a_host_atom_Å": 0.51, "the_cell's_moment_μB": 0, "highest_filled_orbital": {"eV": 0.31, "percent_on_the_guest": 2}, "lowest_empty_orbital": {"eV": 1.66, "percent_on_the_guest": 5}}, "-2": {"is_settled": false, "nearest_atoms_Å": {"Se": [2.41, 2.41, 2.42, 2.42], "Mo": [2.73, 2.75]}, "guest_off_its_site_Å": 0.71, "largest_move_of_a_host_atom_Å": 0.11, "the_cell's_moment_μB": 1, "moment_on_the_guest_μB": 0.06, "highest_filled_orbital": {"eV": 1.07, "percent_on_the_guest": 9}, "lowest_empty_orbital": {"eV": 1.61, "percent_on_the_guest": 0}}}}, "DD-RSH-CAM": {"moments_and_shares": "Hirshfeld's and Voronoi's, in our DFT code", "nearest_atoms_of_the_replaced_atom_Å": {"Se": [2.51, 2.51, 2.52, 2.52, 2.52, 2.52]}, "by_charge": {"+1": {"nearest_atoms_Å": {"Se": [2.37, 2.37, 2.4, 2.4, 2.67], "Mo": [2.69, 2.69]}, "guest_off_its_site_Å": 0.81, "largest_move_of_a_host_atom_Å": 0.53, "the_cell's_moment_μB": 2, "moment_on_the_guest_μB": 0.01, "highest_filled_orbital": {"eV": -0.33, "percent_on_the_guest": 0}, "lowest_empty_orbital": {"eV": 0.3, "percent_on_the_guest": 2}}, "0": {"nearest_atoms_Å": {"Se": [2.36, 2.36, 2.4, 2.4, 2.64], "Mo": [2.71, 2.72]}, "guest_off_its_site_Å": 0.8, "largest_move_of_a_host_atom_Å": 0.48, "the_cell's_moment_μB": 1, "moment_on_the_guest_μB": 0.01, "highest_filled_orbital": {"eV": 0.0, "percent_on_the_guest": 2}, "lowest_empty_orbital": {"eV": 0.64, "percent_on_the_guest": 3}}, "-1": {"nearest_atoms_Å": {"Se": [2.36, 2.37, 2.38, 2.38, 2.62], "Mo": [2.71, 2.72]}, "guest_off_its_site_Å": 0.78, "largest_move_of_a_host_atom_Å": 0.51, "the_cell's_moment_μB": 0, "highest_filled_orbital": {"eV": 0.32, "percent_on_the_guest": 2}, "lowest_empty_orbital": {"eV": 1.62, "percent_on_the_guest": 6}}, "-2": {"is_settled": false, "nearest_atoms_Å": {"Se": [2.42, 2.42, 2.42, 2.42], "Mo": [2.74, 2.75]}, "guest_off_its_site_Å": 0.71, "largest_move_of_a_host_atom_Å": 0.11, "the_cell's_moment_μB": 1, "moment_on_the_guest_μB": 0.05, "highest_filled_orbital": {"eV": 1.0, "percent_on_the_guest": 9}, "lowest_empty_orbital": {"eV": 1.61, "percent_on_the_guest": 0}}}}}, "structure": {"host": {"relaxed_in": "r²SCAN+rVV10", "relaxed_by": "our DFT code", "cell": {"a": 3.305, "c": 13.093}, "sites": [["Mo", "2c", "1/3", "2/3", 0.25], ["Se", "4f", "1/3", "2/3", 0.6234]], "starting_structure": "a calculated one from the Materials Project"}, "defect_in_r²SCAN+rVV10": {"supercell_vectors_Å": [[9.916, 0.0, 0.0], [4.958, 8.588, 0.0], [0.0, 0.0, 13.093]], "the_16_nearest_atoms_from_the_guest_by_charge_Å": {"0": [["Se", -0.7, 1.67, -1.54], ["Se", 1.1, -1.45, -1.54], ["Se", 0.91, -1.4, 1.75], ["Se", -0.74, 1.5, 1.75], ["Se", -2.11, -1.24, -1.0], ["Mo", 1.02, 2.5, 0.18], ["Mo", 2.68, -0.38, 0.18], ["Se", 2.68, 1.54, -1.48], ["Mo", -2.34, 2.57, 0.18], ["Mo", 1.05, -3.33, 0.18], ["Se", -2.49, -1.45, 2.06], ["Se", 2.64, 1.52, 1.86], ["Mo", -4.04, -0.41, 0.33], ["Mo", -2.35, -3.32, 0.31], ["Se", -3.95, 1.48, -1.4], ["Se", -0.69, -4.19, -1.41]], "-1": [["Se", -0.69, 1.66, -1.55], ["Se", 1.09, -1.43, -1.55], ["Se", -0.74, 1.48, 1.73], ["Se", 0.92, -1.4, 1.73], ["Se", -2.1, -1.22, -1.01], ["Mo", 1.01, 2.52, 0.17], ["Mo", 2.69, -0.39, 0.17], ["Se", 2.67, 1.54, -1.49], ["Mo", -2.33, 2.55, 0.16], ["Mo", 1.05, -3.3, 0.16], ["Se", -2.49, -1.44, 2.08], ["Se", 2.64, 1.52, 1.84], ["Mo", -4.02, -0.39, 0.29], ["Mo", -2.34, -3.29, 0.3], ["Se", -3.95, 1.49, -1.43], ["Se", -0.68, -4.18, -1.43]], "-2, not settled": [["Se", 1.1, -1.4, -1.66], ["Se", -0.66, 1.65, -1.66], ["Se", -0.66, 1.62, 1.69], ["Se", 1.08, -1.39, 1.68], ["Mo", 1.03, 2.54, 0.02], ["Mo", 2.73, -0.39, 0.02], ["Se", -2.27, -1.32, -1.55], ["Se", -2.31, -1.35, 1.69], ["Mo", -2.28, 2.58, 0.02], ["Mo", 1.09, -3.28, 0.02], ["Se", 2.69, 1.55, -1.63], ["Se", 2.68, 1.55, 1.68], ["Mo", -3.98, -0.39, 0.04], ["Mo", -2.31, -3.26, 0.04], ["Se", -3.91, 1.53, -1.61], ["Se", -0.62, -4.17, -1.6]]}}}, "notes": {"on all the methods": ["Charges from +1 to −3 were calculated, in a supercell of 54 atoms whose images lie 9.9 Å apart. There, at one mean-value k-point, away from Γ, VASP relaxed 100 defect structures with PBEsol, and then, with r²SCAN+rVV10, the best at each charge that the defect held. A relaxation stops, often at its first step in the second functional, once it is predicted to gain under 4 meV more in the first or 8 meV in the second (16 after its first step), and that gain is counted. One that runs out of steps may have up to 50 meV left. The size correction (after Kumagai and Oba) uses a static permittivity of 6.8 to 16.4 by axis. That correction takes the crystal as uniform, and served for the search's comparisons of sites, structures and spins in PBEsol and r²SCAN+rVV10, and for relaxation energies. For the formation energies and levels it was then replaced, in each functional and supercell, by a like correction for a Gaussian charge in a stack of dielectric slabs, one for each layer, with 0.6 Å of vacuum between them and the same overall permittivities. That includes a dipole across the nearest gap between layers, whose size was matched to the far atoms' potentials. None of the tests against measurements used the slabs. Of the structures in PBEsol, 60 began from random distortions, at charges of +1, 0, −1, −2 and −3. Where PBEsol left other forms near the best there, the lowest few were relaxed in r²SCAN+rVV10 too. Last, six in PBEsol began from the best structure of a nearby charge. That stage, with its finds carried to nearby charges, lowered the first supercell's own state by 0.14 eV at −1.", "Only the nearest neighbours are listed, so longer bonds may be left out.", "Every value leaves out spin–orbit coupling, which in r²SCAN+rVV10 hardly changes the host's gap.", "The host was relaxed with its symmetry kept. On a coarser k-mesh that both codes took, VASP's gap with the supercell's PAW files differs from our DFT code's in HSE06 by −0.001 eV (−0.1%), and in DD-RSH-CAM by +0.014 eV (+1.0%).", "DD-RSH-CAM's share of exact exchange comes from the electronic permittivity in r²SCAN, and wasn't made self-consistent. Fitted to the screening in the random-phase approximation on r²SCAN's bands, its inverse range is 1.35 Å⁻¹.", "The search can still miss a lower structure. In 91 settled defects of a random sample, twelve further random starting structures at each charge that they held lowered the least energy at some Fermi level by over 0.1 eV in 11, in r²SCAN's first supercell. The median of those falls was 0.4 eV (17% of the gap), and the largest 1.9 eV. Counting unstable charges too, 27 of 424 states fell by over 0.1 eV. This record's values include no such further random structures.", "At a charge of −1, the stage with random starts replaced the search's earlier state, for a gain of under 0.5 eV. That earlier state didn't go on to any larger supercell or hybrid, where it could be the lower. ", "To scale any error here, 0.1 eV is 7.2% of this crystal's gap in HSE06. The tests and other runs of ours that the methods' notes cite mostly used earlier builds of the programs."], "on r²SCAN+rVV10": ["Aligned by the mean electrostatic potential, HSE06's valence-band top lies 0.24 eV below r²SCAN+rVV10's, and its conduction-band bottom 0.18 eV above r²SCAN+rVV10's, whose gap is 0.98 eV with the supercell's settings. Unless it is said below, a deep level stays put while those edges move, so its depth changes by that edge's shift.", "With r²SCAN+rVV10, VASP also relaxed the states that are stable or nearly so in a larger supercell, of 114 atoms whose images lie 14.4 Å apart, and corrected them likewise. That changed their energies by +0.13 eV at +1, +0.11 eV at 0, +0.04 eV at −1 and −0.09 eV at −2. In that cell they and the perfect crystal were last relaxed with four k-points in place of one, which by itself changed their energies by up to 0.03 eV, except that a state with a trapped or a widely spread carrier kept one, and takes that change from a state without it. The results include those changes, while the structures and the relaxation that follows a capture are the first cell's. Any other charge takes the change of the nearest one that was repeated. Counting from the valence-band top, the first cell alone gave (0/−1) at 0.55 eV. Not all of that is settled. A still larger cell might move (−1/−2) by up to as much again, either way.", "No positive state was found to be stable in the gap (though the crossing (+1/0) lies only 0.12 eV inside the valence band).", "At a charge of 0, with one unpaired electron and 55% of the atoms' spin on two Mo, it has 5 Se at 2.38 to 2.64 Å and 2 Mo at 2.71 Å, where Mo had 6 Se at 2.53 Å (of which 1 Se is now 3.55 Å away), and lies 0.8 Å off the site. At a charge of −1, it has 5 Se at 2.37 to 2.63 Å and 2 Mo at 2.72 Å, where Mo had 6 Se at 2.53 Å (of which 1 Se is now 3.55 Å away), and lies 0.8 Å off the site. At a charge of −2, with one unpaired electron and 55% of the atoms' spin on two Mo, it has 4 Se at 2.43 Å and 2 Mo at 2.75 Å, where Mo had 6 Se at 2.53 Å (of which 2 Se are now 3.05 to 3.17 Å away), and lies 0.7 Å off the site.", "At a charge of −3 it or the atoms near it can rearrange, but the best such structure that was found misses being stable by 0.44 eV where it comes nearest: it has 5 Se at 2.35 to 2.82 Å, where Mo had 6 Se at 2.53 Å (of which 1 Se is now 2.88 Å away), and lies 0.4 Å off the site.", "At a charge of 0 the defect can capture an electron from the conduction-band bottom, which frees 0.92 eV. The atoms then move, by 1.1 amu^½ Å in mass-weighted distance, and give 0.04 eV to phonons, so the emission peaks at 0.87 eV. They relax too little within the cell for the phonons' energy to be told from noise, but by a classical estimate the band is 0.11 eV wide at half its height at 300 K. As it came, that energy is 25 meV, for a Huang–Rhys factor of 1.7, which is only for information. The two states' parabolas cross 4.6 eV up, which is the classical barrier to capture without light. Any error in HSE06's gap passes into these energies. With so little relaxation the barrier can't be told from noise either. In our tests of an earlier version of this method in GaN, emission peaks were 0.15 to 0.9 eV too low, or 4 to 26% of its gap.", "Each layer's mean position in its plane was held, since in a supercell one defect can make whole layers slide, as it couldn't in a large crystal.", "These further numbers aren't settled. At a charge of 0 the search for a trapped hole found one that is bound by 0.40 eV, but only 18% of it lies on its leading atom. The distortion that traps the hole costs 0.05 eV, so that its light would peak at 0.95 eV.", "At a charge of −2 the last electron lies on the host, is repelled by the defect, and is bound by less than the conduction-band bottom moves from r²SCAN to HSE06, so that charge isn't counted. The charge +1 would be stable if its energy weren't taken to move with the valence-band top from r²SCAN to HSE06. In our runs HSE06 gave about two thirds of such defects a positive charge, so any level near that band may be wrong, and +1 may be stable. Whether a charge more negative than −1 is stable isn't known, since that turns on an energy that this method can't give.", "These numbers aren't settled, and are only for information. With the Fermi level at the valence-band top, the formation energy came out at 4.32 eV at a charge of −2 and 6.15 eV at −3. Counted from the valence-band top, the runs put the level (−1/−2) at 1.35 eV.", "At a charge of +1, where it isn't stable, the last carriers may be the band's own, which only so small a cell holds near the defect.", "The chemical potentials rest on energies at 0 K in r²SCAN+rVV10, by our DFT code, of the elements, the host and any competing phases, each relaxed within its symmetry and searched for lower magnetic states in small cells. Those phases were picked from lists of known and predicted crystals by earlier calculations and learned potentials' estimates, so one may have been missed. Unmeasured cells that seem to be only the host with a little of the guest weren't counted.", "The potentials depend on a compound of which our lists have no measured structure. If it isn't really so stable, the defect would usually cost less."], "on HSE06": ["Our DFT code then relaxed the perfect cell and six of the defect's structures in HSE06, on the same lattice but without dispersion forces. The perfect cell's atoms moved by up to 0.02 Å, which gained 0.16 eV, and the defect's structures were given the same moves beforehand. The valence-band top and the gap of 1.41 eV are HSE06's by our DFT code for the crystal's own cell, whose atoms were relaxed likewise, but on a k-mesh and with its symmetry kept. That widened the gap by 0.02 eV.", "The study in r²SCAN doesn't give +1 as a stable charge. In the hybrid, our test of the orbitals doesn't show the last carriers there to be the band's own. They may still lie largely on the host's atoms, so that charge is less sure.", "A charge of −2 isn't counted, since in r²SCAN the last carrier at −2 lies on the host, and is repelled by the defect.", "At each structure's end our DFT code searched for a lower electronic state, with the net spin free. The atoms were held in that search, so it can miss a state that is lower only once they have moved. For the states that count it found none more than 0.03 eV lower.", "With r²SCAN+rVV10, VASP also relaxed the states that are stable or nearly so in a larger supercell, of 114 atoms whose images lie 14.4 Å apart, and corrected them likewise. That changed their energies by +0.13 eV at +1, +0.11 eV at 0, +0.04 eV at −1 and −0.09 eV at −2. In that cell they and the perfect crystal were last relaxed with four k-points in place of one, which by itself changed their energies by up to 0.03 eV, except that a state with a trapped or a widely spread carrier kept one, and takes that change from a state without it. HSE06 wasn't run in that cell, and its energies at those charges are given the same changes. A still larger cell might move a level by up to as much again, either way. Any other charge takes the change of the nearest one that was repeated.", "As the Fermi level rises through the gap, the defect's charge seems to go from +1 to 0, then −1, then −2. (+1/0) lies 0.08 eV above the valence-band top and 1.33 eV below the conduction-band bottom. (0/−1) lies 0.39 eV above the valence-band top and 1.03 eV below the conduction-band bottom. (−1/−2) isn't settled, and came out 1.36 eV above the valence-band top and 0.05 eV below the conduction-band bottom.", "Counting from the valence-band top, the study from r²SCAN+rVV10's energies, in HSE06's gap of 1.39 eV on r²SCAN's structure, has (0/−1) at 0.48 eV; (−1/−2) at 1.35 eV. Not all of that study's levels are settled.", "At a charge of +1, with two unpaired electrons and 76% of the atoms' spin on one Se and four Mo, it has 5 Se at 2.36 to 2.67 Å and 2 Mo at 2.69 Å, where Mo had 6 Se at 2.51 Å (of which 1 Se is now 3.47 Å away), and lies 0.8 Å off the site. At a charge of 0, with one unpaired electron and 63% of the atoms' spin on two Mo, it has 5 Se at 2.35 to 2.64 Å and 2 Mo at 2.71 Å, where Mo had 6 Se at 2.51 Å (of which 1 Se is now 3.54 Å away), and lies 0.8 Å off the site. At a charge of −1, it has 5 Se at 2.36 to 2.62 Å and 2 Mo at 2.72 Å, where Mo had 6 Se at 2.51 Å (of which 1 Se is now 3.54 Å away), and lies 0.8 Å off the site. At a charge of −2, with one unpaired electron and 56% of the atoms' spin on three Mo, it has 4 Se at 2.42 Å and 2 Mo at 2.74 Å, where Mo had 6 Se at 2.51 Å (of which 2 Se are now 3.04 to 3.17 Å away), and lies 0.7 Å off the site.", "At a charge of −3 it can rearrange, but the best such structure that was found misses being stable by 0.36 eV where it comes nearest: it has 5 Se at 2.33 to 2.82 Å, where Mo had 6 Se at 2.51 Å (of which 1 Se is now 2.88 Å away), and lies 0.4 Å off the site.", "The defect's own relaxation in HSE06 gained 0.01 eV at +1, 0.01 eV at 0, 0.01 eV at −1, 0.01 eV at −2 and 0.02 eV at −3.", "At a charge of 0 the defect can capture an electron from the conduction-band bottom, which frees 1.03 eV. The atoms then move, by 1.1 amu^½ Å in mass-weighted distance, and give 0.05 eV to phonons, so the emission peaks at 0.97 eV. They relax too little within the cell for the phonons' energy to be told from noise, but by a classical estimate the band is 0.12 eV wide at half its height at 300 K. As it came, that energy is 27 meV, for a Huang–Rhys factor of 1.9, which is only for information. The two states' parabolas cross 4.7 eV up, which is the classical barrier to capture without light. Any error in HSE06's gap passes into these energies. With so little relaxation the barrier can't be told from noise either. This hybrid's light, as it's calculated here, wasn't checked against measurement.", "Each layer's mean position in its plane was held, since in a supercell one defect can make whole layers slide, as it couldn't in a large crystal. That near the conduction-band bottom, and at so high a charge, (−1/−2) may not lie in the gap at all, given the error of the correction for the cell's size.", "The level (+1/0) lies so near the valence-band top that the charge +1 may not be stable.", "The search can miss holes that are trapped on separate anions, and the hybrid was given a further start for them only where its notes say so, on one choice of atoms. So a state with several holes may lie lower than any here, by some tenths of an eV or more, which would move or add levels on the valence band's side."], "on DD-RSH-CAM": ["Our DFT code then relaxed the perfect cell and six of the defect's structures in DD-RSH-CAM, on the same lattice but without dispersion forces. The perfect cell's atoms moved by up to 0.02 Å, which gained 0.14 eV, and the defect's structures were given the same moves beforehand. The valence-band top and the gap of 1.38 eV are DD-RSH-CAM's by our DFT code for the crystal's own cell, whose atoms were relaxed likewise, but on a k-mesh and with its symmetry kept. That widened the gap by 0.02 eV. DD-RSH-CAM's share of exact exchange falls from 100% at short range to 8% at long range, which is the inverse of the crystal's electronic permittivity, and is half way between at 0.4 Å. Where a band edge is made of d levels whose shell isn't full, DD-RSH-CAM's gap can be far too wide: by 1 to 3 eV in the monoxides from MnO to NiO (Liu et al., 2020, J. Phys.: Condens. Matter 32, 015502). In our tests it is 0.7 eV too wide in TiO₂, whose shell is empty, and in LiCoO₂, whose cobalt has no moment, it is 6.5 eV where HSE06 gives 4.2.", "The study in r²SCAN doesn't give +1 as a stable charge. In the hybrid, our test of the orbitals doesn't show the last carriers there to be the band's own. They may still lie largely on the host's atoms, so that charge is less sure.", "A charge of −2 isn't counted, since in r²SCAN the last carrier at −2 lies on the host, and is repelled by the defect.", "At each structure's end our DFT code searched for a lower electronic state, with the net spin free. The atoms were held in that search, so it can miss a state that is lower only once they have moved. For the states that count it found none more than 0.03 eV lower.", "With r²SCAN+rVV10, VASP also relaxed the states that are stable or nearly so in a larger supercell, of 114 atoms whose images lie 14.4 Å apart, and corrected them likewise. That changed their energies by +0.13 eV at +1, +0.11 eV at 0, +0.04 eV at −1 and −0.09 eV at −2. In that cell they and the perfect crystal were last relaxed with four k-points in place of one, which by itself changed their energies by up to 0.03 eV, except that a state with a trapped or a widely spread carrier kept one, and takes that change from a state without it. DD-RSH-CAM wasn't run in that cell, and its energies at those charges are given the same changes. A still larger cell might move a level by up to as much again, either way. Any other charge takes the change of the nearest one that was repeated.", "As the Fermi level rises through the gap, the defect's charge seems to go from +1 to 0, then −1, then −2. (+1/0) lies 0.09 eV above the valence-band top and 1.29 eV below the conduction-band bottom. (0/−1) lies 0.41 eV above the valence-band top and 0.97 eV below the conduction-band bottom. (−1/−2) isn't settled, and came out 1.31 eV above the valence-band top and 0.07 eV below the conduction-band bottom.", "Counting from the valence-band top, the study from r²SCAN+rVV10's energies, in HSE06's gap of 1.4 eV, has (0/−1) at 0.48 eV; (−1/−2) at 1.35 eV. That puts (0/−1) 0.92 eV and (−1/−2) 0.04 eV below HSE06's conduction-band bottom. Not all of that study's levels are settled.", "At a charge of +1, with two unpaired electrons and 74% of the atoms' spin on one Se and four Mo, it has 5 Se at 2.37 to 2.67 Å and 2 Mo at 2.69 Å, where Mo had 6 Se at 2.51 Å (of which 1 Se is now 3.47 Å away), and lies 0.8 Å off the site. At a charge of 0, with one unpaired electron and 67% of the atoms' spin on two Mo, it has 5 Se at 2.36 to 2.64 Å and 2 Mo at 2.72 Å, where Mo had 6 Se at 2.51 Å (of which 1 Se is now 3.54 Å away), and lies 0.8 Å off the site. At a charge of −1, it has 5 Se at 2.36 to 2.62 Å and 2 Mo at 2.72 Å, where Mo had 6 Se at 2.51 Å (of which 1 Se is now 3.54 Å away), and lies 0.8 Å off the site. At a charge of −2, with one unpaired electron and 59% of the atoms' spin on three Mo, it has 4 Se at 2.42 Å and 2 Mo at 2.74 Å, where Mo had 6 Se at 2.51 Å (of which 2 Se are now 3.04 to 3.17 Å away), and lies 0.7 Å off the site.", "At a charge of −3 it can rearrange, but the best such structure that was found misses being stable by 0.38 eV where it comes nearest: it has 5 Se at 2.33 to 2.81 Å, where Mo had 6 Se at 2.51 Å (of which 1 Se is now 2.88 Å away), and lies 0.4 Å off the site.", "The defect's own relaxation in DD-RSH-CAM gained 0.01 eV at +1, 0.01 eV at 0, 0.00 eV at −1, 0.01 eV at −2 and 0.01 eV at −3.", "At a charge of 0 the defect can capture an electron from the conduction-band bottom, which frees 0.97 eV. The atoms then move, by 1.1 amu^½ Å in mass-weighted distance, and give 0.05 eV to phonons, so the emission peaks at 0.92 eV. They relax too little within the cell for the phonons' energy to be told from noise, but by a classical estimate the band is 0.12 eV wide at half its height at 300 K. As it came, that energy is 27 meV, for a Huang–Rhys factor of 1.9, which is only for information. The two states' parabolas cross 4.3 eV up, which is the classical barrier to capture without light. Any error in DD-RSH-CAM's gap passes into these energies. With so little relaxation the barrier can't be told from noise either. This hybrid's light, as it's calculated here, wasn't checked against measurement.", "Each layer's mean position in its plane was held, since in a supercell one defect can make whole layers slide, as it couldn't in a large crystal. That near the conduction-band bottom, and at so high a charge, (−1/−2) may not lie in the gap at all, given the error of the correction for the cell's size.", "The level (+1/0) lies so near the valence-band top that the charge +1 may not be stable.", "The search can miss holes that are trapped on separate anions, and the hybrid was given a further start for them only where its notes say so, on one choice of atoms. So a state with several holes may lie lower than any here, by some tenths of an eV or more, which would move or add levels on the valence band's side."]}, "run_times": ["HSE06 single point, with a search for lower states, in our DFT code, 2 runs (54 atoms): 205 to 351 s each on 8 vCPUs (AMD EPYC, Intel Xeon).", "HSE06 relaxation, with a search for lower states, in our DFT code, 7 runs (54 atoms): 194 to 3,298 s each on 8 vCPUs (AMD EPYC, Intel Xeon).", "HSE06 band edges of the host in our DFT code (6 atoms): 7 s on 16 vCPUs (AMD EPYC).", "HSE06 relaxation of the host's own cell in our DFT code (6 atoms): 10 s on 8 vCPUs (AMD EPYC).", "HSE06 band edges of the host in our DFT code (6 atoms): 25 s on 8 vCPUs (Intel Xeon).", "DD-RSH-CAM single point, with a search for lower states, in our DFT code, 2 runs (54 atoms): 118 to 367 s each on 8 vCPUs (AMD EPYC).", "DD-RSH-CAM relaxation, with a search for lower states, in our DFT code, 7 runs (54 atoms): 278 to 3,006 s each on 8 vCPUs (AMD EPYC, Intel Xeon).", "DD-RSH-CAM band edges of the host in our DFT code (6 atoms): 7 s on 16 vCPUs (AMD EPYC).", "DD-RSH-CAM relaxation of the host's own cell in our DFT code (6 atoms): 13 s on 8 vCPUs (AMD EPYC).", "DD-RSH-CAM band edges of the host in our DFT code (6 atoms): 30 s on 8 vCPUs (Intel Xeon).", "HSE06 single point of a reference in our DFT code, 2 runs (1 to 4 atoms): 9 to 11 s each on 8 vCPUs (AMD EPYC).", "r²SCAN+rVV10 single point, with a search for lower states, in our DFT code, 4 runs (54 atoms): 124 to 233 s each on 8 vCPUs (AMD EPYC, Intel Xeon).", "r²SCAN+rVV10 single point of a reference in our DFT code, 2 runs (1 to 4 atoms): 4 to 10 s each on 8 vCPUs (AMD EPYC, Intel Xeon).", "G₀W₀ of the host in our DFT code (6 atoms): 16 s on 16 vCPUs (AMD EPYC).", "G₀W₀ of a doped supercell in our DFT code (54 atoms): 110 s on 16 vCPUs (Intel Xeon)."]}